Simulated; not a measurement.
{"formula": "HfPd8In2", "space_group": "C2/m", "property": "relaxed structure and formation energy", "method": {"name": "r²SCAN", "program": "dft", "known_error": "On alloys and other crystals with few anions or none in our tests, it missed measured formation enthalpies by 0.05 eV per atom and volumes by 1.5% on average. Its competing phases and elements may have used any of our builds. Put on one zero, their energies agreed within 0.13 meV per atom in nine of ten, but about one magnetic run in fifty ended in another state."}, "notes": ["A learned potential took the relaxation's first steps, and DFT finished it. No distortion of lower symmetry was looked for, except any that an order of spins or orbitals brings, so the crystal may be unstable against one.", "The values with spin–orbit coupling rest on a further run, with no atom moved. All the others leave it out.", "The hull is built from a list of measured and predicted phases of these elements, in the same method. Most of those were relaxed by a learned potential and then loosely by DFT, which in a few left the potential's cell as it was.", "In our tests the cohesive energies of 22 transition metals missed by 0.4 eV per atom on average, and a compound carries its elements' errors in proportion.", "The states at the Fermi level are averaged over about 0.1 eV.", "A label such as Pd1 counts that element's sites, in the structure's order.", "The formation energy is relative to hcp Hf, fcc Pd (ferromagnetic in r²SCAN, unlike the real metal; the moments lower that metal by about 10 meV per Pd atom) and tetragonal In.", "Our list of phases has no other structure of this formula, so none was compared."], "structure": {"cell": {"a": 14.269, "b": 4.089, "c": 6.391, "beta": 107.42}, "sites": [["Hf", "2a", 0, 0, 0], ["Pd", "4i", 0.0938, 0, 0.45], ["Pd", "4i", 0.1777, 0, 0.9151], ["Pd", "4i", 0.3624, 0, 0.8188], ["Pd", "4i", 0.4608, 0, 0.2734], ["In", "4i", 0.2815, 0, 0.3464]], "relaxed_in": "r²SCAN", "before_relaxation": {"source": "a calculated one from the Alexandria database", "space_group": "C2/m", "cell": {"a": 14.422, "b": 4.115, "c": 6.449, "beta": 107.25}, "sites": [["Hf", "2a", 0, 0, 0], ["Pd", "4i", 0.0934, 0, 0.4499], ["Pd", "4i", 0.1774, 0, 0.9149], ["Pd", "4i", 0.363, 0, 0.8196], ["Pd", "4i", 0.4607, 0, 0.2731], ["In", "4i", 0.281, 0, 0.3462]]}}, "values": {"formation_energy_eV_per_atom": -0.591, "energy_above_hull_meV_per_atom": 87, "cohesive_energy_eV_per_atom": 4.59, "band_gap_eV": 0.0, "states_at_fermi_level_per_eV_per_atom": 0.44, "unenhanced_sommerfeld_coefficient_mJ_per_K2_per_mol_of_atoms": 1.04, "density_g_per_cm3": 11.76, "volume_Å3_per_atom": 16.17, "magnetic_order": "none", "formation_energy_with_spin_orbit_eV_per_atom": -0.589, "band_gap_with_spin_orbit_eV": 0.0, "states_at_fermi_level_with_spin_orbit_per_eV_per_atom": 0.44, "dimensions_of_bonding": 3, "is_polar": false, "nearest_neighbours_Å": {"Pd–In": 2.71, "Hf–Pd": 2.75, "Pd–Pd": 2.76}, "neighbours": {"Hf": "12 Pd at 2.75 to 2.85 Å [cuboctahedron]", "Pd1": "3 In (2 at 2.77 and 1 at 2.94 Å), 1 Hf at 2.79 Å and 8 Pd at 2.79 to 2.96 Å [cuboctahedron]", "Pd2": "3 In (1 at 2.71 and 2 at 2.81 Å), 1 Hf at 2.75 Å and 8 Pd (2 at 2.83, 3 at 2.85 and 3 at 2.88 Å) [cuboctahedron]", "Pd3": "7 Pd at 2.76 to 2.88 Å, 2 Hf at 2.83 Å and 3 In (2 at 2.87 and 1 at 2.89 Å) [cuboctahedron]", "Pd4": "1 In at 2.74 Å, 9 Pd at 2.76 to 2.96 Å and 2 Hf at 2.85 Å [cuboctahedron]", "In": "10 Pd at 2.71 to 2.94 Å and 2 In at 3.15 Å [cuboctahedron]"}, "shortest_distances_of_other_pairs_Å": {"Hf–In": 3.96}, "lowest_mixture_of_other_formulas": [{"formula": "HfPd6In", "space_group": "P4/mmm", "share_of_atoms": 0.727, "formation_energy_eV_per_atom": -0.72, "structure_is_from": "Alexandria"}, {"formula": "Pd2In", "space_group": "Pnma", "share_of_atoms": 0.273, "formation_energy_eV_per_atom": -0.566, "structure_is_from": "the Materials Project"}], "energy_above_that_mixture_meV_per_atom": 87}, "notes_on_the_results": {"notes": ["No lower state came from starting with parallel spins."]}, "run_times": {"relaxation_and_ground_state": ["The learned potential PET-MAD, first guess at the structure, which DFT may not use (11 atoms): 12 s on 4 vCPUs (AMD EPYC).", "r²SCAN single point, 2 runs (11 atoms): 24 s (72 k-points, spin-polarised) and 30 s (200 k-points, light settings) on 4 vCPUs (Intel Xeon).", "r²SCAN single point, 3 runs (11 atoms): from 14 s to 22 s (both of those: 200 k-points, spin-polarised, light settings) on 16 vCPUs (Intel Xeon), summing to 56 s.", "r²SCAN relaxation, 2 runs (11 atoms): 19 s (225 k-points, 5 steps) and 26 s (540 k-points, 4 steps) on 16 vCPUs (Intel Xeon).", "r²SCAN single point with band energies (11 atoms, 240 k-points, bands at 348 k-points): 43 s on 16 vCPUs (Intel Xeon).", "r²SCAN single point with density of states (11 atoms, 135 k-points, 1,080-point k-mesh for the density of states): 15 s on 16 vCPUs (Intel Xeon).", "r²SCAN+SOC single point with density of states (11 atoms, 135 k-points, 1,080-point k-mesh for the density of states): 2.1 min on 16 vCPUs (Intel Xeon).", "Together these used 80 vCPU-minutes."]}}